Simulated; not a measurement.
{"formula": "Rb2CuPS4", "space_group": "Fddd", "property": "electric field gradients and quadrupole couplings", "method": {"name": "r²SCAN+rVV10", "program": "dft", "known_error": "In our tests on 74 crystals, 83 quadrupole couplings of various elements lay typically 10% from the measured ones, and within 25% four times in five, though small ones can be far off."}, "notes": ["The gradients are for atoms at rest. Vzz is the tensor's principal value of largest size. A coupling is the size of eQVzz/h, for the isotope's tabulated quadrupole moment Q (Stone, IAEA, INDC(NDS)-0833, 2021).", "The remaining notes are on the crystal's structure and ground state.", "r²SCAN+rVV10 puts Cu's and Ag's filled d levels too high, so such a compound's gap is typically 0.6 to 1.1 eV too narrow, and can close."], "caution": "Some of these results are doubtful; see the notes after them.", "values": {"sites": {"Rb": {"Vzz_1e21_V_per_m2": 5.34, "asymmetry": 0.54, "isotope": "87Rb", "quadrupole_coupling_size_MHz": 17.2, "highest_NQR_line_MHz": 9.03}, "Cu": {"Vzz_1e21_V_per_m2": -0.61, "asymmetry": 0.89, "Vzz_axis": "along a", "isotope": "63Cu", "quadrupole_coupling_size_MHz": 3.26, "highest_NQR_line_MHz": 1.84}, "P": {"Vzz_1e21_V_per_m2": 0.53, "asymmetry": 0.07}, "S": {"Vzz_1e21_V_per_m2": 17.8, "asymmetry": 0.28, "isotope": "33S", "quadrupole_coupling_size_MHz": 29.8, "highest_NQR_line_MHz": 15.1}}}, "structure": {"origin_choice": 2, "cell": {"a": 5.747, "b": 12.62, "c": 23.183}, "sites": [["Rb", "16g", 0.125, 0.125, 0.302], ["Cu", "8a", 0.125, 0.125, 0.125], ["P", "8b", 0.125, 0.125, 0.625], ["S", "32h", 0.0877, 0.2819, 0.8249]], "relaxed_in": "r²SCAN+rVV10", "starting_structure": "a calculated one from the Alexandria database"}, "ground_state": {"method": "r²SCAN+rVV10", "program": "dft", "energy_above_hull_meV_per_atom": 68, "magnetic_order": "none"}, "notes_on_the_results": {"notes": ["By Löwdin's projections, Cu's d orbitals hold 9.84 electrons, and dxy + dx²−y² − (dxz + dyz)/2 − dz² is +0.03, with z along the axis of Vzz. These counts move charge from anions to cations, so they compare only between sites with like neighbours, and to about 0.03 electron. A positive imbalance makes Vzz more positive, but uneven p orbitals, which aren't counted, often outweigh it.", "Where the asymmetry is near 1, Vzz's sign and axis say little."]}, "run_times": {"this_property": ["r²SCAN+rVV10 single point with electric field gradients (16 atoms, 120 k-points): 18 s on 16 vCPUs (Intel Xeon).", "r²SCAN+rVV10 single point (16 atoms, 120 k-points): 14 s on 16 vCPUs (Intel Xeon).", "Together these used 8.5 vCPU-minutes."]}}